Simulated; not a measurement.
{"formula": "YFe2B2C", "space_group": "I4/mmm", "property": "plasma frequency and Fermi velocity", "method": {"name": "r²SCAN", "program": "The DFT code and BoltzTraP2 26.3.1", "known_error": "In our tests on 28 metals, its plasma frequencies missed the measured ones by 13% in the median and were mostly too high, most of all in the magnets Fe and FeSn, at 1.7 and 2.6 times the measured."}, "notes": ["BoltzTraP2 interpolated the bands from 2400 irreducible k-points. The sums over the Fermi surface are at 300 K, without spin–orbit coupling. The plasma frequency is Drude's, unscreened. All electrons are taken to have one mean free path λ, which isn't calculated. Correlations that make electrons heavier are left out.", "These are the figures of the magnetic order that is given, and can change much with that order.", "The remaining notes are on the crystal's structure and ground state.", "r²SCAN puts the magnetic metals Cr, Fe and Co too low in energy beside many of their compounds, so one that has been made can seem unstable, most of all where that element is among its competing phases.", "r²SCAN can give a metal moments that are too large, or that the real one lacks, and can choose the wrong order."], "structure": {"cell": {"a": 3.489, "c": 11.201}, "sites": [["Y", "2a", 0, 0, 0], ["Fe", "4d", 0, 0.5, 0.25], ["B", "4e", 0, 0, 0.3688], ["C", "2b", 0, 0, 0.5]], "relaxed_in": "r²SCAN", "starting_structure": "a calculated one from the Alexandria database"}, "values": {"plasma_frequency_eV": 2.83, "rms_fermi_velocity_1e5_m_per_s": 3.12, "resistivity_times_mean_free_path_1e-16_ohm_m2": 20.6, "lowest_plasma_frequency_eV": 1.55, "highest_plasma_frequency_eV": 3.28, "resistivity_times_mean_free_path_along_best_axis_1e-16_ohm_m2": 15.3, "resistivity_times_mean_free_path_along_worst_axis_1e-16_ohm_m2": 67.8}, "ground_state": {"method": "r²SCAN", "program": "dft", "energy_above_hull_meV_per_atom": 60, "magnetic_order": "antiferromagnetic"}, "notes_on_the_results": {"notes": ["The plasma frequency is 3.28 eV in the ab plane and 1.55 along c, with a root mean square of 2.83. On their own k-mesh, these sums have 0.36 states per eV and atom at the Fermi level.", "The resistivity times λ is 15.3 × 10⁻¹⁶ Ω m² in the ab plane and 67.8 along c, with a harmonic mean of 20.6."]}, "run_times": {"this_property": ["r²SCAN single point with band energies, 13 runs (12 atoms, 588 k-points, spin-polarised): from 8 s (bands at 72 k-points) to 53 s (bands at 320 k-points) on 16 vCPUs, summing to 5.2 min.", "BoltzTraP2, band interpolation and Boltzmann transport, 5 runs (12 atoms, 12 bands): from 3 s (72 irreducible k-points) to 44 s (2,400 irreducible k-points) on 4 vCPUs (AMD EPYC), summing to 66 s.", "Together these used 88 vCPU-minutes."]}}